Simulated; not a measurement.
{"formula": "Sm2SiAt2", "space_group": "R-3m", "property": "refractive index and optical absorption", "method": {"name": "r²SCAN+rVV10 by independent particles, moved to HSE06's gap, without excitons, local fields, phonons or spin–orbit coupling", "program": "our DFT code", "known_error": "We have no test with 4f electrons held in the core, and in our tests on 54 other crystals with direct gaps over 1.2 eV, it missed the refractive index measured below the gap by 3% on average."}, "notes": ["Coordinates of k are in the reciprocal axes of the conventional cell.", "The remaining notes are on the crystal's structure and ground state.", "Nearly all the compounds of At from which the hull is built are copies of like elements' compounds, so a missing competing phase is likelier than usual.", "Sm is calculated as trivalent, with its 4f electrons held in the core, so their moment and levels are left out. Its PAW file is pslibrary's, regenerated with an added f projector that was set by agreement with VASP."], "caution": "Some of these results are doubtful; see the notes after them.", "values": {"refractive_index_at_long_wavelengths": 3.82, "electronic_permittivity": 14.6, "refractive_index_at_589_nm": 2.3, "refractive_index_at_589_nm_by_polarisation": {"across c": 1.78, "along c": 3.24}, "birefringence_at_long_wavelengths": 1.189, "birefringence_at_589_nm": 1.461, "abbe_number": null, "onset_of_direct_absorption_at_1_per_μm_eV": 0.67, "onset_above_band_gap_eV": 0.34, "onset_of_direct_absorption_at_10_per_μm_eV": 0.73, "direct_absorption_at_589_nm_per_μm": 29, "efficiency_of_an_ideal_solar_cell_0.5_μm_thick_by_direct_absorption_percent": 5.4}, "structure": {"cell": {"a": 4.31, "c": 32.753}, "sites": [["Sm", "6c", 0, 0, 0.3819], ["Si", "3a", 0, 0, 0], ["At", "6c", 0, 0, 0.2194]], "relaxed_in": "r²SCAN+rVV10", "starting_structure": "a guess, made by putting other elements into another crystal's structure, with its cell estimated from like compounds, by learned potentials and a fit to DFT's volumes"}, "ground_state": {"method": "r²SCAN+rVV10", "program": "our DFT code", "energy_above_hull_meV_per_atom": 0, "magnetic_order_without_4f_moments": "none"}, "notes_on_the_results": {"notes": ["Every transition is moved up by 0.23 eV, which makes the least direct gap 0.67 eV, as in HSE06. The band gap in HSE06 is 0.33 eV, and without phonons nothing is absorbed between the two.", "The transition across r²SCAN+rVV10's least direct gap, at the zone-boundary point k = (0.5, 0, 0.5), is allowed: its Kane energy 2|p|²/m is 1.31 eV, as a mean over polarisations (2.0 across c and 0.00 along c).", "Some polarisation reaches 1 per μm at 0.67 eV, and at 1.15 eV all of them do, a spread of 0.48 eV. By axis, it is first reached at 0.67 eV across c and 1.15 eV along c.", "Up to 8 eV, the mean ε₂, smoothed by 0.1 eV, has peaks of 16 at 0.8 eV, 7.7 at 1.9 eV, 8.1 at 4.3 eV and 9.9 at 5.5 eV.", "Light of 589 nm lies above the direct gap, so the index there is the real part of a complex one, which we haven't tested and which can change fast with the wavelength. The mean index doesn't rise from 656 nm to 486, where it is 3.03 and 2.34, so it has no Abbe number.", "Sunlight (AM1.5G) offers 68.5 mA/cm² above the band gap of 0.33 eV, of which a film 500 nm thick on a mirror, with no reflection at its front, absorbs 61.1 by direct transitions. With only the radiative loss of a perfect absorber with that gap, a film's efficiency would be 5.4%.", "Local fields would lower the index and the absorption most for light polarised perpendicular to its layers. In our tests on four layered semiconductors, that index less the one within the layers was 0.2 to 0.6 too high, so a large birefringence may be half the real one, and a small one many times too small or of the wrong sign. With At, spin–orbit coupling could lower the edge by anything from almost nothing to about 1.2 eV, and no value from this spectrum is corrected for that. If p, d or f levels of At form a band edge, spin–orbit coupling mixes them, which can shrink the spread between polarisations. The 4f electrons of Sm are held in the core, so every transition from or to them is missing, and the real crystal can absorb light below these onsets.", "Spin–orbit coupling, which is left out, may take much of so narrow a gap or invert it, which would make this spectrum's edge false.", "The onsets share the error of HSE06's gap. We have no test on a narrow gap among heavy atoms with 4f electrons in the core, and in our tests on 56 compounds of Tl, Pb or Bi, HSE06 without spin–orbit coupling missed the measured gap by 0.5 eV on average, and was usually too wide.", "The remaining notes are on the crystal's structure and ground state.", "Sm's empty 4f level may really lie below the conduction band, and narrow the gap. Spin–orbit coupling, left out unless a result names it, is strong in At. In our r²SCAN tests it raised four astatides' formation energies by 0.2 eV per At atom, lowered KAtF₄'s by as much, and narrowed the astatides' gaps by up to 0.9 eV.", "A further run in VASP shows that spin–orbit coupling may open, close or invert a gap in the ground state.", "In r²SCAN+rVV10, a gap as narrow as this crystal's is often half the real one, or less."]}, "run_times": {"this_property": ["Our DFT code, HSE06 single point with band energies, 2 runs (5 atoms, 100 k-points): 38 s (bands at 3 k-points) and 7.6 min (bands at 6 k-points) on 16 vCPUs.", "Our DFT code, r²SCAN+rVV10 single point with independent-particle optics, 2 runs (5 atoms, 242 k-points): 34 s (1 k-point for the optics, 18 empty bands) and 3.0 min (41 empty bands, k·p interpolation between the k-points) on 4 vCPUs (Intel Xeon).", "Together these used 2.4 vCPU-hours."]}}